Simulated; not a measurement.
{"series": "Exchange of hydroxide, oxide or water for C₄H₆O₆, to give Ge(IV) with 1 × L-tartrate, at a net charge of q", "what_changes": "the net charge q, by protons", "about": "These values are gathered from the members' own records, and the series may have further members that aren't given here. A pair of members is compared in the methods that have both. The methods disagree on it if two put it in opposite orders, each by more than any stated margin, and it's otherwise too close to tell if one is within that margin. Signs are counted likewise. A percentage is null where the mean size is within the margin. Agreement between methods doesn't show that they're right.", "quantities": [{"quantity": "log₁₀ K of exchange, with 12 outer waters", "methods_and_checks": ["Single points in def2-TZVPD and SMD water, with any CCSD(T) in a local approximation (DLPNO) and near its basis limit, on B3LYP-D4's structures and vibrations of the lowest forms that a learned potential proposed, at 25 °C. Any CCSD(T) has ωB97M-V's outer waters. All methods share their arrangements, which scatter by about 6 kJ/mol a solute, so small differences between members may be chance. We found too few measured constants of this sort to check it. As a rough guide, this is the check of our binding constants. Against 553 binding constants that were measured, or follow from measured constants, ωB97M-V's values with 12 outer waters were 2.5 powers of ten off on average (50% of their mean size), with a mean error of +1.8."], "members": [{"member": "q = 0", "note": "[Ge(OH)₄] + C₄H₆O₆ ⇌ [Ge(C₄H₄O₆)(OH)₂(H₂O)] + H₂O.", "ωB97M-V": 4.2, "PBE0-D3(BJ)": 3.3, "r²SCAN-D4": 4.0, "CCSD(T)": 3.3}, {"member": "q = −1", "note": "[Ge(OH)₅]⁻ + C₄H₆O₆ ⇌ [Ge(C₄H₄O₆)(OH)₃(H₂O)]⁻ + H₂O.", "ωB97M-V": 11.9, "PBE0-D3(BJ)": 12.0, "r²SCAN-D4": 12.1, "CCSD(T)": 10.7}, {"member": "q = −2", "note": "[Ge(OH)₆]²⁻ + C₄H₆O₆ ⇌ [Ge(C₄H₃O₆)(OH)₃]²⁻ + 3 H₂O.", "ωB97M-V": 17.4, "PBE0-D3(BJ)": 19.2, "r²SCAN-D4": 14.9, "CCSD(T)": 21.1}], "agreement": {"margin": 0.5, "all methods": {"on_each_member's_sign": {"agree": 3, "disagree": 0}, "on_each_pair's_order": {"agree": 3, "disagree": 0}}, "PBE0-D3(BJ) against ωB97M-V": {"on_each_member's_sign": {"agree": 3, "disagree": 0}, "on_each_pair's_order": {"agree": 3, "disagree": 0}, "mean_difference": 0.333, "mean_absolute_difference_as_percent_of_the_mean_size": 8.4, "mean_absolute_difference_in_changes_between_members_as_percent_of_their_mean_size": 20.5}, "r²SCAN-D4 against ωB97M-V": {"on_each_member's_sign": {"agree": 3, "disagree": 0}, "on_each_pair's_order": {"agree": 3, "disagree": 0}, "mean_difference": -0.833, "mean_absolute_difference_as_percent_of_the_mean_size": 8.7, "mean_absolute_difference_in_changes_between_members_as_percent_of_their_mean_size": 20.5}, "CCSD(T) against ωB97M-V": {"on_each_member's_sign": {"agree": 3, "disagree": 0}, "on_each_pair's_order": {"agree": 3, "disagree": 0}, "mean_difference": 0.533, "mean_absolute_difference_as_percent_of_the_mean_size": 17.3, "mean_absolute_difference_in_changes_between_members_as_percent_of_their_mean_size": 37.1}}}, {"quantity": "log₁₀ K of exchange, with no outer waters", "methods_and_checks": ["Single points in def2-TZVPD and SMD water, with any CCSD(T) in a local approximation (DLPNO) and near its basis limit, on B3LYP-D4's structures and vibrations of the lowest forms that a learned potential proposed, at 25 °C. Each species' form was chosen by ωB97M-V, allowing for outer waters, and so needn't be its lowest without them, or in another method. We found too few measured constants of this sort to check it. As a rough guide, this is the check of our binding constants. Against 553 binding constants that were measured, or follow from measured constants, ωB97M-V's values with no outer waters were 9.3 powers of ten off on average (185% of their mean size), with a mean error of +9.3."], "members": [{"member": "q = 0", "note": "[Ge(OH)₄] + C₄H₆O₆ ⇌ [Ge(C₄H₄O₆)(OH)₂(H₂O)] + H₂O.", "ωB97M-V": -0.2, "PBE0-D3(BJ)": -0.7, "r²SCAN-D4": 0.1, "LC-ωPBE-D3(BJ)": -0.3, "CCSD(T)": -1.1}, {"member": "q = −1", "note": "[Ge(OH)₅]⁻ + C₄H₆O₆ ⇌ [Ge(C₄H₄O₆)(OH)₃(H₂O)]⁻ + H₂O.", "ωB97M-V": 9.3, "PBE0-D3(BJ)": 9.0, "r²SCAN-D4": 9.6, "LC-ωPBE-D3(BJ)": 9.1, "CCSD(T)": 8.2}, {"member": "q = −2", "note": "[Ge(OH)₆]²⁻ + C₄H₆O₆ ⇌ [Ge(C₄H₃O₆)(OH)₃]²⁻ + 3 H₂O.", "ωB97M-V": 28.7, "PBE0-D3(BJ)": 30.1, "r²SCAN-D4": 28.1, "LC-ωPBE-D3(BJ)": 30.9, "CCSD(T)": 32.4}], "agreement": {"margin": 0.5, "all methods": {"on_each_member's_sign": {"agree": 2, "disagree": 0, "too_close_to_tell": 1}, "on_each_pair's_order": {"agree": 3, "disagree": 0}}, "PBE0-D3(BJ) against ωB97M-V": {"on_each_member's_sign": {"agree": 2, "disagree": 0, "too_close_to_tell": 1}, "on_each_pair's_order": {"agree": 3, "disagree": 0}, "mean_difference": 0.2, "mean_absolute_difference_as_percent_of_the_mean_size": 5.8, "mean_absolute_difference_in_changes_between_members_as_percent_of_their_mean_size": 6.6}, "r²SCAN-D4 against ωB97M-V": {"on_each_member's_sign": {"agree": 2, "disagree": 0, "too_close_to_tell": 1}, "on_each_pair's_order": {"agree": 3, "disagree": 0}, "mean_difference": 0.0, "mean_absolute_difference_as_percent_of_the_mean_size": 3.1, "mean_absolute_difference_in_changes_between_members_as_percent_of_their_mean_size": 3.1}, "LC-ωPBE-D3(BJ) against ωB97M-V": {"on_each_member's_sign": {"agree": 2, "disagree": 0, "too_close_to_tell": 1}, "on_each_pair's_order": {"agree": 3, "disagree": 0}, "mean_difference": 0.633, "mean_absolute_difference_as_percent_of_the_mean_size": 6.5, "mean_absolute_difference_in_changes_between_members_as_percent_of_their_mean_size": 8.3}, "CCSD(T) against ωB97M-V": {"on_each_member's_sign": {"agree": 2, "disagree": 0, "too_close_to_tell": 1}, "on_each_pair's_order": {"agree": 3, "disagree": 0}, "mean_difference": 0.567, "mean_absolute_difference_as_percent_of_the_mean_size": 14.9, "mean_absolute_difference_in_changes_between_members_as_percent_of_their_mean_size": 16.6}}}, {"quantity": "the product's shortest bond from the centre to that ligand, in Å", "methods_and_checks": ["B3LYP-D4 in C-PCM water, with no outer waters. Each species' form was chosen by ωB97M-V, allowing for outer waters, and so needn't be its lowest without them, or in another method."], "members": [{"member": "q = 0", "note": "In [Ge(C₄H₄O₆)(OH)₂(H₂O)].", "B3LYP-D4": 1.805}, {"member": "q = −1", "note": "In [Ge(C₄H₄O₆)(OH)₃(H₂O)]⁻.", "B3LYP-D4": 1.865}, {"member": "q = −2", "note": "In [Ge(C₄H₃O₆)(OH)₃]²⁻.", "B3LYP-D4": 1.817}]}]}